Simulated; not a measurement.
{"formula": "Cu3VS4", "space_group": "P-43m", "property": "the electronic and static permittivities, Born charges and optical vibrations at Γ", "method": {"name": "the dielectric response, starting from the crystal as relaxed in PBE0", "program": "our DFT code", "run_in": "PBE0", "as_run": ["Our DFT code calculated the response to a field and the vibrations at Γ by perturbation theory in PBE0, for the relaxed crystal. The force constants come from a coarser k-mesh than usual, and are corrected by the change that r²SCAN shows between the two."], "by_quantity": ["birefringence: PBE0, of the electrons alone, at long wavelengths; in size", "refractive index: PBE0, of the electrons alone, at long wavelengths"], "in_general": "Perturbation theory gives the electronic permittivity and, except in most magnets, the Born charges. Where it can't take the ground state's functional, another stands in. Harmonic vibrations give the ions' part. Against measurements, r²SCAN's electronic permittivity was typically 5% off (HSE06's 2%), at worst 31% high or 66% low, and the top frequency 3%. Across 120 crystals, r²SCAN's static permittivity was typically 4% off below 20, and 21% above. Our DFT code gives the electrons' response and force constants. A repeat uses VASP. Our own scripts take slopes where runs give only forces or Berry phases, impose symmetry and sum rules, find the modes, and apply Gonze and Lee's formulas."}, "notes": ["Our DFT code calculated the response to a field and the vibrations at Γ by perturbation theory in PBE0, for the relaxed crystal. The force constants come from a coarser k-mesh than usual, and are corrected by the change that r²SCAN shows between the two."], "structure": {"cell": {"a": 5.452}, "sites": [["Cu", "3c", 0, 0.5, 0.5], ["V", "1b", 0.5, 0.5, 0.5], ["S", "4e", 0.2691, 0.2691, 0.2691]], "relaxed_in": "PBE0", "starting_structure": "a measured one from the Crystallography Open Database"}, "values": {"electronic_permittivity": 5.53, "static_permittivity": 5.9, "refractive_index": 2.352, "birefringence": 0, "lowest_optical_vibration_at_Γ_in_cm⁻¹": 88, "highest_vibration_at_Γ_without_the_longitudinal_shift_in_cm⁻¹": 465, "highest_vibration_at_Γ_with_the_longitudinal_shift_in_cm⁻¹": 477}, "notes_on_the_results": {"notes": ["Electronic permittivity ε∞, with the ions held: 5.53. Well below the gap and above the vibrations, the mean gives a refractive index of 2.352.", "Born charges in e, as means over directions: Cu +0.17 (principal values −0.06, +0.29 and +0.29), V +2.02, S −0.64 (principal values −1.86, −0.02 and −0.02).", "Static permittivity, with the ions free and the cell held: 5.90. Of the 0.37 that the ions add to the mean, 0.30 comes from the vibration at 465 cm⁻¹ (kinetic energy 51% V and 47% S) and 0.04 from that at 201 cm⁻¹ (44% Cu, 31% S and 26% V). The polar vibrations' mean frequency, weighted by what each adds and taken over inverse squares, is 370 cm⁻¹.", "Optical vibrations at Γ, without the longitudinal shift, in cm⁻¹: 88 (×3), 151* (×3), 201* (×3), 261 (×3), 294* (×3), 307 (×2), 412, 465* (×3). Those marked * are infrared-active. The lowest one's kinetic energy is 85% Cu and 15% S, and the highest one's 51% V and 47% S. With the field that a long polar wave brings, the highest frequency in any direction is 477 cm⁻¹."]}, "run_times": {"this_calculation": ["Our DFT code, PBE0 DFPT Γ-point phonons with their ground state (8 atoms, 54 k-points): 2.6 min on 16 vCPUs (AMD EPYC).", "Our DFT code, r²SCAN DFPT Γ-point phonons with their ground state (8 atoms, 54 k-points): 52 s on 4 vCPUs (AMD EPYC).", "Our DFT code, r²SCAN DFPT Γ-point phonons with their ground state (8 atoms, 128 k-points): 33 s on 16 vCPUs (AMD EPYC).", "Our DFT code, PBE0 single point (8 atoms, 54 k-points): 13 s on 16 vCPUs (AMD EPYC).", "Our DFT code, PBE0 DFPT permittivity and Born charges with their ground state (8 atoms, 54 k-points): 61 s on 16 vCPUs (AMD EPYC).", "Together these used 74 vCPU-minutes."]}}